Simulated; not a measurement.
{"material": "amorphous SiO₂/largely crystalline HfO₂ with an oxide layer of 50% C and 50% Ta", "family": "dipole layers between amorphous silica and largely crystalline hafnia", "design": {"dopant": "Ta", "codopant": "C", "share": 50}, "added_cations_1e14_per_cm2": {"C": 3.63, "Ta": 3.63}, "method": "Learned potentials made this structure. NEP89 quenched the two films, and PET-MAD relaxed them, and then, with every mass set to 25 u, melted the middle of the stack at 5000 K, held it at 3200 K for 4.5 ps, cooled it to 1400 K in 9 ps and then to 100 K, and relaxed it. r²SCAN at 500 eV (PAW, Γ point, dipole correction) then relaxed it for up to 12 steps, towards 0.12 eV/Å. Atoms tagged 0 stayed where the potentials put them, and those tagged 2 moved as one body. The undoped stacks' and crystalline oxides' values were calculated beforehand in the DFT code, with the same PAW files. A threshold shift is the vacuum step of a blank, which is the same stack with a layer of HfO₂, less this stack's. In trials with C alone, no chain of bonds joined the silica to the hafnia in 12 of 16 cells. The shift of such a cell is that of two separate faces with the oxide between them, and not of a bonded gate stack. About half of the carbon was free CO₂.", "check_against_measurements": "This method missed its check: for six elements, differences between mean shifts were 0.32 V off, where 0.25 was allowed and predicting no change gives 0.44. That supports a large change's direction, and not its size. The other quantities are unchecked.", "limits": "There is no silicon channel, gate metal or fixed charge, and the layer was put at the interface by hand. The potentials have no explicit long-range electrostatics. PET-MAD's energies favour large dipoles more than r²SCAN's do, so it probably exaggerates differences between layers. The slab's free faces can set its gap. The melt's height is fixed by an assumed volume for each oxide, which the added thickness mostly repeats.", "note": "This is one small glass. Its step scatters from glass to glass by 0.6 to 1.2 V, depending on the layer, so only the mean of many is a prediction. A state's shares are as the DFT code divides it among the atoms, and another division would give other shares.", "zero_of_the_shifts": "The blank only adds HfO₂ to HfO₂, which should shift nothing, yet its vacuum step lies 0.26 ± 0.05 V from that of the stack with no layer, for an unknown cause. So the zero of these shifts is unsure by about that much, and those from the blank were mostly more negative than the measured ones.", "threshold_shift_of_all_cells_V": {"mean": -0.28, "standard_error": 0.088, "cells": 122, "mean_from_the_stack_with_no_layer": -0.017}, "r2SCAN": {"vacuum_step_hafnia_less_silica_eV": -1.801, "slab_gap_eV": 3.452, "highest_filled_state_shares": {"O": 0.95, "Si": 0.01, "Hf": 0.0, "Ta": 0.01, "C": 0.03}, "lowest_empty_state_shares": {"O": 0.37, "Si": 0.01, "Hf": 0.04, "Ta": 0.57, "C": 0.0}, "threshold_shift_V": -0.585, "largest_force_left_eV_per_angstrom": 1.453, "dopants": {"C": {"effective_coordination_number": 2.19, "oxygen_bond_angstrom": 1.185, "share_of_its_oxygens_on_Si": 0.11, "share_of_its_oxygens_on_Hf": 0.0}, "Ta": {"effective_coordination_number": 5.11, "oxygen_bond_angstrom": 1.942, "share_of_its_oxygens_on_Si": 0.26, "share_of_its_oxygens_on_Hf": 0.58}}, "Si_O_Si_bridges": 44, "oxygens_on_one_Si": 8, "O_O_bonds": 0}, "structure_from_the_learned_potentials": {"cell_angstrom": [10.5, 10.5, 30.0], "elements": "O Si Si Si O O O Si O O O Si Si O Si O Si Si Si O Si O O Si O O O Si Si O O O O O Si O O Si O O Si O O O O Si O O Si O O O O Si O Si O O O Si Si O O Si O O O O O O O O Hf O O Hf O O O O Hf O O Hf Hf O Hf O O O Hf O Hf O O O O O Hf O Hf O O O Hf O O Hf O O Hf Hf O O Hf O O O O Hf Hf O O O O Hf O Hf O O Hf O O O Hf O O O Hf O Hf O O Hf Ta O O O C C O O O Ta O O O O Ta C Ta O O O O O O O C O", "tags": "11100011111001000110111001011001110001011000001100101011000001110010000121212211121221122211111221212111221211112122221122111122221211222222112111111111111111111111111111", "positions_angstrom": [[6.705, 4.46, 11.436], [5.061, 4.672, 11.506], [6.821, 6.909, 9.179], [1.159, 3.825, 6.109], [6.919, 7.622, 6.125], [6.469, 1.469, 6.346], [9.594, 4.422, 10.092], [7.884, 4.308, 10.228], [9.724, 9.877, 12.262], [7.652, 0.746, 11.361], [4.947, 8.572, 10.349], [8.874, 3.632, 6.434], [10.361, 4.846, 8.61], [5.529, 0.429, 14.313], [3.841, 4.795, 5.913], [1.033, 4.197, 7.696], [7.846, 0.888, 7.023], [7.079, 1.281, 9.926], [4.502, 10.107, 10.203], [4.77, 3.497, 5.514], [4.045, 4.087, 14.545], [9.982, 1.004, 10.263], [1.655, 9.55, 16.302], [8.081, 8.376, 7.008], [1.217, 0.791, 8.346], [2.362, 7.292, 10.383], [1.856, 8.238, 7.526], [5.232, 1.433, 15.626], [0.528, 10.465, 9.568], [8.982, 2.022, 6.728], [10.392, 9.069, 8.978], [4.776, 6.293, 11.65], [6.975, 7.266, 10.772], [5.832, 8.644, 12.806], [2.26, 1.358, 7.243], [3.602, 4.779, 7.512], [3.718, 9.927, 8.736], [9.228, 0.815, 11.705], [2.317, 4.683, 5.32], [7.545, 2.804, 9.812], [4.853, 9.884, 13.248], [7.567, 8.204, 8.568], [1.594, 2.268, 6.094], [10.159, 4.002, 5.483], [4.715, 6.122, 5.591], [6.066, 3.047, 6.397], [4.368, 4.158, 12.91], [5.524, 0.837, 9.881], [0.318, 7.854, 8.002], [0.245, 6.421, 8.776], [1.452, 10.011, 10.863], [8.157, 9.908, 6.467], [1.403, 10.389, 13.651], [4.162, 3.597, 8.454], [9.754, 1.971, 12.741], [5.621, 7.671, 11.522], [7.372, 3.883, 5.873], [3.384, 2.216, 8.055], [7.768, 0.681, 8.609], [3.17, 9.232, 7.36], [5.41, 7.195, 6.601], [4.335, 4.056, 10.079], [7.414, 5.44, 9.203], [0.833, 9.622, 12.34], [5.585, 6.609, 8.116], [2.811, 0.039, 6.467], [4.183, 10.452, 11.842], [9.612, 7.793, 6.881], [8.996, 4.578, 7.757], [4.389, 8.449, 6.669], [5.712, 3.369, 7.969], [1.172, 8.102, 12.886], [4.218, 10.4, 24.251], [0.76, 2.043, 17.215], [5.691, 10.401, 22.866], [3.297, 10.441, 20.593], [2.926, 8.658, 24.623], [8.211, 6.899, 22.672], [2.251, 2.717, 19.057], [7.012, 8.673, 21.0], [0.492, 5.371, 18.828], [8.214, 3.4, 22.673], [4.578, 10.466, 18.811], [4.219, 3.4, 24.254], [6.803, 5.153, 23.157], [10.237, 3.409, 19.222], [5.875, 5.09, 19.455], [5.686, 6.902, 22.864], [0.12, 1.65, 24.674], [0.119, 8.652, 24.676], [8.492, 10.496, 20.56], [9.564, 8.698, 20.834], [8.462, 6.943, 20.52], [9.599, 5.28, 20.573], [9.856, 7.101, 18.892], [2.965, 10.401, 22.665], [5.366, 8.649, 24.679], [1.809, 8.635, 21.001], [9.471, 3.4, 24.254], [4.114, 8.436, 17.15], [1.552, 5.155, 23.152], [1.868, 5.129, 20.689], [7.125, 1.656, 20.93], [1.893, 7.133, 18.831], [1.556, 1.652, 23.151], [0.435, 6.904, 22.861], [9.577, 6.904, 14.67], [6.806, 1.65, 23.159], [4.772, 3.435, 18.999], [7.117, 10.336, 19.062], [5.904, 8.7, 19.289], [0.52, 8.698, 19.423], [5.691, 3.402, 22.867], [7.125, 5.181, 21.055], [1.555, 8.653, 23.149], [0.44, 10.402, 22.86], [0.117, 5.152, 24.676], [5.364, 5.152, 24.68], [5.021, 2.9, 15.047], [3.353, 3.356, 20.536], [9.468, 6.901, 24.253], [8.217, 10.394, 22.673], [2.127, 4.836, 17.455], [1.756, 1.415, 21.015], [10.376, 2.986, 14.625], [8.595, 3.465, 20.571], [2.963, 3.403, 22.67], [9.473, 10.398, 24.253], [8.177, 5.153, 24.627], [8.18, 1.653, 24.628], [5.966, 1.728, 19.042], [2.923, 5.157, 24.623], [4.339, 8.574, 20.543], [6.971, 6.932, 19.076], [6.804, 8.651, 23.157], [2.959, 6.91, 22.667], [0.438, 3.403, 22.861], [2.927, 1.654, 24.622], [4.216, 6.903, 24.252], [5.367, 1.65, 24.679], [3.168, 6.779, 20.452], [2.042, 10.279, 18.909], [8.177, 8.65, 24.63], [3.334, 6.323, 16.885], [0.933, 3.561, 16.151], [4.436, 5.152, 20.9], [3.77, 0.874, 16.185], [3.755, 9.061, 14.166], [9.363, 2.735, 13.804], [2.031, 6.324, 10.933], [4.438, 1.6, 20.728], [9.664, 1.682, 20.763], [4.438, 6.417, 18.726], [1.993, 8.695, 14.554], [10.254, 4.751, 16.977], [8.954, 0.403, 15.541], [7.268, 3.481, 19.058], [6.113, 1.466, 16.985], [3.194, 10.024, 17.306], [8.796, 9.958, 16.185], [0.638, 1.738, 19.277], [4.382, 5.396, 15.491], [7.545, 6.328, 13.715], [8.643, 8.995, 16.819], [8.25, 3.154, 13.933], [2.096, 7.075, 15.503], [2.493, 3.721, 14.96], [10.065, 10.494, 19.042], [8.562, 6.61, 14.189], [1.703, 5.349, 11.458]]}, "structure_after_r2SCAN": {"cell_angstrom": [10.5, 10.5, 30.0], "elements": "O Si Si Si O O O Si O O O Si Si O Si O Si Si Si O Si O O Si O O O Si Si O O O O O Si O O Si O O Si O O O O Si O O Si O O O O Si O Si O O O Si Si O O Si O O O O O O O O Hf O O Hf O O O O Hf O O Hf Hf O Hf O O O Hf O Hf O O O O O Hf O Hf O O O Hf O O Hf O O Hf Hf O O Hf O O O O Hf Hf O O O O Hf O Hf O O Hf O O O Hf O O O Hf O Hf O O Hf Ta O O O C C O O O Ta O O O O Ta C Ta O O O O O O O C O", "tags": "11100011111001000110111001011001110001011000001100101011000001110010000121212211121221122211111221212111221211112122221122111122221211222222112111111111111111111111111111", "positions_angstrom": [[6.786, 4.481, 11.379], [5.155, 4.616, 11.34], [6.855, 6.874, 9.135], [1.159, 3.825, 6.109], [6.919, 7.622, 6.125], [6.469, 1.469, 6.346], [9.615, 4.415, 10.082], [7.926, 4.289, 10.173], [9.659, 9.715, 12.085], [7.585, 0.643, 11.301], [5.118, 8.56, 10.222], [8.874, 3.632, 6.434], [10.361, 4.846, 8.61], [5.711, 0.168, 13.991], [3.841, 4.795, 5.913], [1.033, 4.197, 7.696], [7.846, 0.888, 7.023], [7.042, 1.273, 9.9], [4.539, 10.064, 10.14], [4.77, 3.497, 5.514], [4.352, 3.799, 14.227], [9.908, 0.948, 10.152], [1.785, 8.978, 16.136], [8.081, 8.376, 7.008], [1.217, 0.791, 8.346], [2.561, 7.306, 10.143], [1.856, 8.238, 7.526], [5.466, 1.206, 15.236], [0.52, 10.465, 9.528], [8.982, 2.022, 6.728], [10.392, 9.069, 8.978], [4.764, 6.205, 11.456], [7.045, 7.174, 10.747], [5.712, 8.374, 12.76], [2.26, 1.358, 7.243], [3.602, 4.779, 7.512], [3.718, 9.927, 8.736], [9.169, 0.674, 11.57], [2.317, 4.683, 5.32], [7.56, 2.778, 9.815], [4.806, 9.667, 13.118], [7.567, 8.204, 8.568], [1.594, 2.268, 6.094], [10.159, 4.002, 5.483], [4.715, 6.122, 5.591], [6.066, 3.047, 6.397], [4.494, 3.948, 12.637], [5.48, 0.862, 9.865], [0.318, 7.854, 8.002], [0.245, 6.421, 8.776], [1.447, 10.044, 10.821], [8.157, 9.908, 6.467], [1.241, 10.084, 13.619], [4.162, 3.597, 8.454], [9.728, 1.834, 12.53], [5.642, 7.557, 11.388], [7.372, 3.883, 5.873], [3.384, 2.216, 8.055], [7.768, 0.681, 8.609], [3.17, 9.232, 7.36], [5.41, 7.195, 6.601], [4.36, 4.005, 10.02], [7.406, 5.392, 9.136], [0.771, 9.488, 12.199], [5.585, 6.609, 8.116], [2.811, 0.039, 6.467], [4.126, 10.271, 11.753], [9.612, 7.793, 6.881], [8.996, 4.578, 7.757], [4.389, 8.449, 6.669], [5.712, 3.369, 7.969], [1.193, 7.931, 12.522], [4.591, 9.964, 23.527], [0.965, 1.625, 16.584], [6.064, 9.965, 22.142], [3.672, 10.019, 19.915], [3.299, 8.221, 23.9], [8.584, 6.463, 21.948], [2.631, 2.26, 18.318], [7.384, 8.212, 20.275], [0.817, 5.012, 18.237], [8.587, 2.964, 21.949], [4.904, 10.056, 18.137], [4.591, 2.964, 23.53], [7.175, 4.717, 22.434], [10.654, 3.026, 18.628], [6.248, 4.673, 18.747], [6.058, 6.465, 22.14], [0.492, 1.214, 23.95], [0.492, 8.215, 23.953], [8.859, 10.053, 19.842], [9.953, 8.296, 20.096], [8.806, 6.576, 19.786], [9.952, 4.91, 19.895], [10.203, 6.739, 18.162], [3.338, 9.965, 21.942], [5.739, 8.213, 23.956], [2.177, 8.225, 20.274], [9.843, 2.964, 23.531], [4.515, 8.072, 16.576], [1.925, 4.719, 22.428], [2.24, 4.715, 20.018], [7.501, 1.232, 20.257], [2.278, 6.727, 18.156], [1.928, 1.216, 22.427], [0.807, 6.467, 22.138], [10.082, 7.385, 14.774], [7.178, 1.214, 22.436], [5.13, 3.028, 18.319], [7.439, 9.901, 18.405], [6.222, 8.261, 18.531], [0.898, 8.323, 18.647], [6.063, 2.965, 22.143], [7.494, 4.765, 20.332], [1.928, 8.217, 22.426], [0.812, 9.966, 22.137], [0.49, 4.716, 23.953], [5.737, 4.716, 23.956], [5.411, 2.674, 14.662], [3.69, 2.947, 19.812], [9.841, 6.465, 23.53], [8.589, 9.958, 21.95], [2.432, 4.459, 16.9], [2.13, 1.035, 20.322], [10.726, 2.936, 14.083], [8.975, 3.057, 19.875], [3.336, 2.967, 21.946], [9.846, 9.962, 23.529], [8.55, 4.717, 23.904], [8.552, 1.217, 23.905], [6.31, 1.323, 18.486], [3.296, 4.72, 23.899], [4.719, 8.16, 19.85], [7.337, 6.52, 18.323], [7.177, 8.215, 22.433], [3.332, 6.474, 21.944], [0.811, 2.967, 22.138], [3.3, 1.217, 23.899], [4.588, 6.466, 23.528], [5.74, 1.214, 23.956], [3.553, 6.374, 19.798], [2.418, 9.93, 18.284], [8.55, 8.214, 23.906], [3.58, 6.046, 16.395], [1.263, 3.223, 15.672], [4.812, 4.735, 20.207], [3.977, 0.721, 15.784], [3.661, 9.025, 14.122], [9.577, 2.771, 13.453], [2.2, 6.293, 10.568], [4.8, 1.195, 20.059], [10.016, 1.249, 20.062], [4.812, 6.048, 18.102], [1.911, 8.314, 14.284], [10.537, 4.423, 16.438], [8.912, 0.441, 14.889], [7.64, 3.046, 18.384], [6.465, 1.085, 16.473], [3.541, 9.652, 16.678], [8.486, 10.018, 15.422], [0.991, 1.318, 18.598], [4.71, 5.105, 15.117], [7.985, 6.462, 14.279], [8.095, 9.056, 15.924], [8.564, 3.372, 13.656], [2.348, 6.632, 14.906], [2.84, 3.309, 14.564], [10.406, 10.093, 18.319], [9.026, 6.923, 14.514], [1.839, 5.268, 10.968]]}, "run_times": ["melt and quench of 2 cells with the learned potential PET-MAD, 64 runs (170 atoms): 2,721 to 7,234 s each on 4 vCPUs (AMD EPYC, Intel Xeon).", "r²SCAN relaxation, 125 runs (170 atoms): 143 to 1,451 s each on 16 vCPUs (AMD EPYC, Intel Xeon).", "HSE06 single point, 4 runs (170 atoms): 526 to 774 s each on 16 vCPUs (AMD EPYC, Intel Xeon)."]}